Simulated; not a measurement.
{"formula": "Mn3Al2Si3O12", "space_group": "Ia-3d", "property": "relaxed structure and ground state", "method": {"name": "optB88-vdW", "program": "VASP 6.6.1", "in_general": "The crystal is relaxed with density functional theory in VASP, a plane-wave PAW code, using optB88-vdW, a nonlocal van der Waals functional, with spin. DFT starts from a learned potential's guess (PET-MAD or PET-OMat) where that lies near the starting structure, and from the starting structure too where the guess goes far. A few collinear magnetic orders are tried wherever a moment survives, and the relaxation keeps the starting symmetry unless such an order lowers it. All this is at 0 K, for perfectly ordered crystals, without zero-point energy, spin–orbit coupling or a Hubbard U. VASP gives the energies, forces and stresses, and our own optimiser moves the atoms and the cell, with the stress corrected for the finite cutoff.", "caveats": ["This functional's exchange is a GGA's, which makes a magnetic insulator's gap far too narrow, or closes it. In our test rev-vdW-DF2 gave NiCl₂ 1.0 eV, where HSE06 gave 4.2."]}, "notes": ["This functional's exchange is a GGA's, which makes a magnetic insulator's gap far too narrow, or closes it. In our test rev-vdW-DF2 gave NiCl₂ 1.0 eV, where HSE06 gave 4.2."], "caution": "Some of these results are doubtful; see the notes after them.", "values": {"volume_Å3_per_atom": 9.96, "density_g_per_cm3": 4.12, "formation_energy_eV_per_atom": -2.649, "band_gap_eV": 2.45, "least_direct_gap_eV": 2.45, "magnetic_order": "antiferromagnetic", "net_spin_moment_μB_per_formula_unit": 0.0, "largest_atomic_spin_moment_μB": 4.25}, "structure": {"cell": {"a": 11.682}, "sites": [["Mn", "24c", 0.125, 0, 0.25], ["Al", "16a", 0, 0, 0], ["Si", "24d", 0.375, 0, 0.25], ["O", "96h", 0.0346, 0.0478, 0.6522]], "relaxed_in": "optB88-vdW", "starting_structure": "a measured one from the Crystallography Open Database", "before_relaxation": {"space_group": "Ia-3d", "cell": {"a": 11.615}, "sites": [["Mn", "24c", 0.125, 0, 0.25], ["Al", "16a", 0, 0, 0], ["Si", "24d", 0.375, 0, 0.25], ["O", "96h", 0.0348, 0.0479, 0.6523]]}}, "measured": ["Measured at 298 K: a = 11.615 Å (Rodehorst et al., American Mineralogist 87, 542, 2002; COD 9002692). The relaxed volume is 1.7% larger. In the measured cell, the relaxed fractional coordinates put every atom within 0.01 Å of its measured place."], "notes_on_the_results": {"notes": ["Relaxed Mn₃Al₂Si₃O₁₂: space group Ia-3d, 80 atoms in the primitive cell, 9.96 Å³ per atom, 4.12 g/cm³", "Neighbours: Mn has 8 O (4 at 2.26 and 4 at 2.42 Å). Al has 6 O at 1.91 Å [AlO₆ octahedron]. Si has 4 O at 1.65 Å [SiO₄ tetrahedron, angles 101 to 114°]. O has 1 Si at 1.65 Å, 1 Al at 1.91 Å (Si–O–Al 133°) and 2 Mn at 2.26 and 2.42 Å. The shortest Mn–Si distance is 2.92 Å, Mn–Al 3.27 Å, Al–Si 3.27 Å, Mn–Mn 3.58 Å and Si–Si 3.58 Å.", "Formation energy: −2.649 eV per atom, from antiferromagnetic γ-Mn (space group I4/mmm, not its usual form), fcc Al (space group Fm-3m), Si (space group Fd-3m) and O₂ molecules.", "Magnetism: antiferromagnetic, with no net moment. Spins are opposed in 2/3 of the Mn–Mn pairs at 3.58 Å. The moments within atomic spheres, whose radii are about 0.4 of each atom's shortest bond and so grow with it, are Mn ±4.25; O ±0.05 and 0.00 μB. A doubled cell would be over our limit of 80 atoms, so spins that are one cell apart were parallel in every start.", "This is the lowest state found from seven collinear starts. On the structure relaxed from parallel spins, rougher runs with fewer k-points give the states these energies in meV per Mn, by the share of Mn–Mn pairs that are opposed: this order (2/3 at 3.58 Å, 1/3 at 5.46 Å and 2/3 at 5.84 Å), −13.9; 2/3 at 3.58 Å, 1/3 at 5.46 Å and all at 5.84 Å, −13.9; half at 3.58 Å, half at 5.46 Å and none at 5.84 Å, −11.5; 2/3 at 3.58 Å, 2/3 at 5.46 Å and none at 5.84 Å, −11.5; parallel, 0. With the full k-points, and relaxed only where that promised a gain, this state lies 13.9 meV per Mn below parallel spins. Relaxing this order promised next to no gain, so its structure is the one to which the parallel start relaxed. The list leaves out further states, from −8.7 up.", "By our own fit to the orders' energies, the Mn–Mn pairs at 3.58 Å favour opposed spins, yet this order has 1/3 of them parallel. So a non-collinear order, which this search leaves out, may be lower.", "Band gap (optB88-vdW): 2.45 eV, direct, at N."], "on_the_method": {"caveats": ["By our own fit to the orders' energies, the Mn–Mn pairs at 3.58 Å favour opposed spins, yet this order has 1/3 of them parallel. So a non-collinear order, which this search leaves out, may be lower."]}}, "run_times": {"this_calculation": ["The learned potential PET-OMat, first guess at the structure, which DFT may not use (80 atoms): 19 s on 4 vCPUs (Intel Xeon).", "VASP, optB88-vdW single point, 11 runs (80 atoms, spin-polarised): from 5.8 min (2×2×2 k-mesh, light settings) to 28 min (3×3×3 k-mesh) on 32 vCPUs, summing to 2.3 h.", "The learned potential PET-OMat, finite-difference Hessian to precondition DFT's relaxation (80 atoms): 13 s on 4 vCPUs (AMD EPYC).", "VASP, optB88-vdW relaxation (80 atoms, 2×2×2 k-mesh, spin-polarised, 3 steps): 24 min on 32 vCPUs (Intel Xeon).", "VASP, optB88-vdW single point with band energies (80 atoms, 3×3×3 k-mesh, bands at 39 k-points, spin-polarised): 98 min on 32 vCPUs (AMD EPYC).", "Together these used 138 vCPU-hours."]}}